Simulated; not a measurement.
{"step": "Ni(iPr-dad)2* → Ni(CH3CH(CH3)NCHCHNC(CH3)CH3)(iPr-dad)* + H*", "covered_by": "N(CH3)2*, 2 in the cell, or 1.3 a nm²", "abbreviations": {"iPr-dad": "1,4-diisopropyl-1,4-diazabutadiene, C8H16N2"}, "face": "NiSi(111)", "about": "Part of a network of reactions for the thermal atomic layer deposition of NiSi on itself. The slab was cut from the crystal at rev-vdW-DF2's lattice (a = 5.156, b = 3.364, c = 5.600 Å), and is 8.2 Å thick, with its lowest 57% of atoms held and Ni and Si outermost. In rev-vdW-DF2 it had the lowest surface energy, by only 1 to 3%, of 39 endings of 9 low-index faces that aren't polar, each in its smallest cell, at chemical potentials midway between those of the film's equilibria with its two neighbouring solids. In rev-vdW-DF2's tests of this slab with Cl, CO and an adatom, a finer k-mesh than the energies' moved an energy of adsorption by up to 0.01 eV (0.8%), a wider cell (where the site was the same) by 0.009 eV (0.7%), and more held layers by 0.03 eV (2.3%), where the percentages are of those energies' mean size.", "method": "Plane-wave PAW DFT in our DFT code. rev-vdW-DF2 made the structures and vibrations, from starts that learned potentials proposed, and r²SCAN+rVV10, optB88-vdW and RPBE are single points on those structures. optB88-vdW is close kin to rev-vdW-DF2, so their agreement shows little. RPBE has no dispersion, so it binds large fragments too weakly, to the slab and to each other. A star marks what is adsorbed. Energies are electronic, with no zero-point energy unless they say so. PET-MAD ran with D3 dispersion. The slab is Ni56Si64, with its lowest 68 atoms held, in a cell of 1.54 nm² by 30 Å, with a dipole correction. Its k-mesh is 2×2 shifted for structures and 3×3 shifted for energies, which are extrapolated from a Gaussian smearing of 0.2 eV. Each energy had a search for lower electronic states. rev-vdW-DF2's also tested for a magnet, and the other methods have spin only where it found one. In a bond or a structure the slab's atoms are marked (s) and the layer's (l), and z is from the slab's highest atom under the layer alone. Atoms count as bonded within 1.22 times the sum of their covalent radii plus 0.1 Å, and hollows of different stacking aren't told apart. Wavenumbers are with the slab held still, so by the reduced mass the stretch of a bond to one of its atoms is too low, by up to about half where that atom is much the lighter. The layer is held still too, so the stretch of a heavy atom's bond to one of its light atoms can be several times too low. The layer's copies are spectators, and whatever the equation names is added to them. Every structure has that same count, which stay whole on the slab but are arranged anew, and its energy is taken against the layer alone, as its own search arranged it, which needn't be the lowest way. What is added can squeeze the spectators into the rest of a small cell, which can cost more than on a wide face at this coverage. Only a metal atom that is added, bare or in a complex, may bond to spectators, and not if one of its ligands is their like. Any other bond to one counts as another species, and so as another step. Whether such a layer would form, or last at a process's temperature, isn't tested here. Each reactant and product is at its lowest found, in a cell of its own with the whole layer. But Ni(iPr-dad)2* was sought by landing the free molecule, so a lower form may lie behind a barrier. A path may pass through such a form, and the values still count from the given one.", "the_layer_alone_in_rev-vdW-DF2": {"copies_by_their_bonds": {"N to 1 Si": 2}}, "search": "The learned potential PET-MAD began 18 scans and 40 guesses with the bonds half made, tried tops in 64 further arrangements of the spectators, and refined the lowest. DFT tried 3 of its lowest paths, and a lower one may exist. Moves between sites, of the spectators too, are taken to be faster than the step.", "known_errors": ["Against 15 barriers of small molecules on Ru, Rh, Ir and NiAl, derived from measurements (three are those of functionals that match molecular beams, one of them RPBE), the mean absolute error was 0.41 eV (46% of the mean size) in rev-vdW-DF2, 0.50 (55%) in r²SCAN+rVV10, 0.35 (39%) in optB88-vdW and 0.16 (18%) in RPBE. On average rev-vdW-DF2 put the 7 from the gas 0.56 eV (77%) too low, the 5 splittings on the surface 0.29 eV (31%) too low and the 3 recombinations 0.28 eV (22%) too high. In rev-vdW-DF2, 29 differences between them of over 0.2 eV (0.87 on average) were 58% off, and 86% had the right sign. So rev-vdW-DF2 missed our pass mark (0.2 eV and 25%, with differences under 50% off and 85% right in sign). RPBE met it. Trends between faces are barely tested. No measured case had a halogen, a precursor or a large ligand, or was on Mo or a silicide.", "In all 26 whole reactions that were checked against tabulated enthalpies (of metal halides, carbonyls and RuO₄), all four methods put the way from the gaseous precursor to the film too far uphill, by a mean 1.6 to 1.9 eV a molecule (47% to 57% of the mean size). Their spread doesn't show this error, and how it's shared among the steps is unknown.", "That check is of clean faces. Among spectators only two values were checked, water's binding among O on Ru and CO's barrier to burning among O on Rh (with 0.44 of a layer, against the measured 0.5), and the mean absolute error was 0.18 eV (20% of the mean size) in rev-vdW-DF2, 0.33 (37%) in r²SCAN+rVV10, 0.18 (21%) in optB88-vdW and 0.27 (30%) in RPBE. These are too few for a pass.", "A lower arrangement may exist. A fragment that is no step's reactant has seldom had such a start.", "Of 161 random states and tops on covered faces, a search twice as long from another seed found one lower by over 0.1 eV for 29 (18%), by 1.12 eV at most, and only a higher one for 25. It found one for 1 of the 2 that had none.", "In 14 random cases with no spin in the narrower cells, VASP's r²SCAN+rVV10 gave the saddles' heights over their two ends within 0.008 eV of this program's on average (1.0% of their mean size), and 0.04 eV at worst."], "outcome": "The top is a saddle that was converged on DFT's forces, with a negative curvature along its mode. DFT relaxations from its two sides gave the structures before and after it. Those could stop at 0.05 eV/Å, so either may be a shelf and no true minimum.", "top_above_the_reactants_eV": {"covered": {"rev-vdW-DF2": 0.88, "r²SCAN+rVV10": 0.68, "optB88-vdW": 0.92, "RPBE": 1.01, "range": "0.33 eV, 38% of their mean size (0.24 eV without RPBE)"}}, "top_above_the_free_molecule_eV": {"covered": {"rev-vdW-DF2": -0.79, "r²SCAN+rVV10": -1.19, "optB88-vdW": -1.05, "RPBE": 1.64, "range": "2.83 eV, 242% of their mean size (0.40 eV without RPBE)", "signs": "differ, but only by RPBE's"}, "clean": {"rev-vdW-DF2": -1.4, "r²SCAN+rVV10": -1.73, "optB88-vdW": -1.52, "RPBE": 1.25}}, "rise_of_the_top_from_the_clean_face_eV": {"rev-vdW-DF2": 0.61, "r²SCAN+rVV10": 0.54, "optB88-vdW": 0.47, "RPBE": 0.39, "range": "0.22 eV, 44% of their mean size (0.14 eV without RPBE)", "signs": "agree"}, "rates": {"about": "By transition-state theory, at kT/h over the highest in free energy of the top and the two sides, with no tunnelling, diffusion or count of equivalent paths. Where two fragments meet, a constant is per site, and is to be multiplied by both coverages. The adsorbate's atoms vibrate harmonically on a rigid slab, with imaginary modes and those under 50 cm⁻¹ raised to that, which understates the entropy of what is loosely bound. They leave out the layer's own vibrations and the entropy of its arrangements. The products apart have no energy here, so no rise to them is counted.", "°C": [200, 300, 400], "forward": {"rev-vdW-DF2_zero_point_change_to_the_top_eV": -0.2, "rev-vdW-DF2_prefactor_over_the_top_at_300_°C_per_s": "4.2e+12", "log10_rate_constant_per_s": {"rev-vdW-DF2": [5.3, 6.6, 7.6], "r²SCAN+rVV10": [7.4, 8.4, 9.1], "optB88-vdW": [4.9, 6.4, 7.4], "RPBE": [4.0, 5.5, 6.7], "range": [3.4, 2.9, 2.4], "range_without_RPBE": [2.5, 2.0, 1.7]}}, "from_the_gas": {"about": "Of an ideal gas that is trapped at every collision, and then either leaves or takes this step, on 15 sites a nm². It assumes a free way to where the path begins, which may be a ready hole in the layer, so the real chance may be orders of magnitude lower.", "collisions_per_site_and_s_at_10_Pa": [4400.0, 4000.0, 3700.0], "log10_chance_per_collision_if_the_way_in_is_free": {"rev-vdW-DF2": [0.0, 0.0, -0.3], "r²SCAN+rVV10": [0.0, 0.0, 0.0], "optB88-vdW": [0.0, 0.0, 0.0], "RPBE": [-23.2, -20.3, -18.2], "range": [23.2, 20.3, 18.2], "range_without_RPBE": [0.0, 0.0, 0.3]}}}, "in_rev-vdW-DF2": {"apart": {"Ni(iPr-dad)2*": "C to 1 Si"}, "along_the_path": {"before": {"eV_against_the_top_on_the_structures_mesh": -0.89, "parting_C6–H7_Å": 1.11, "bonded": "C to 1 Si"}, "top": {"eV_against_the_top_on_the_structures_mesh": 0.0, "parting_C6–H7_Å": 1.72, "bonded": "H to 1 Ni; C to 1 Si"}, "after": {"eV_against_the_top_on_the_structures_mesh": -0.28, "parting_C6–H7_Å": 2.84, "bonded": "H to 1 Ni and 1 Si; C to 1 Si"}}, "at_the_top": {"bonds_to_the_slab_Å": {"H7–Ni(s)": [1.6], "C13–Si(s)": [2.02]}, "own_bonds_Å": {"C2–C6": 1.51, "C6–C8": 1.5, "Ni1–N12": 1.91, "C6–N12": 1.34, "N12–C13": 1.44, "C13–C15": 1.46, "Ni1–N17": 1.94, "C15–N17": 1.3, "N17–C18": 1.48, "C18–C20": 1.52, "C18–C24": 1.53, "C28–C32": 1.53, "C32–C34": 1.53, "Ni1–N38": 1.9, "C32–N38": 1.47, "N38–C39": 1.33, "C39–C41": 1.41, "Ni1–N43": 1.91, "C41–N43": 1.33, "N43–C44": 1.47, "C44–C46": 1.53, "C44–C50": 1.53}, "bader_charge_e": -0.32, "bader_charges_e": {"Ni1": 0.87, "C2": 0.02, "C6": 0.49, "C8": 0.01, "N12": -1.08, "C13": -0.16, "C15": 0.58, "N17": -1.12, "C18": 0.34, "C20": 0.02, "C24": 0.01, "C28": 0.01, "C32": 0.34, "C34": 0.02, "N38": -1.07, "C39": 0.49, "C41": 0.49, "N43": -1.07, "C44": 0.36, "C46": 0.03, "C50": 0.02}, "work_function_eV": {"the_layer_alone": 4.3, "with_it": 3.26}, "moment_of_the_cell_μB": 0.78, "wavenumbers_cm-1": "459i 38 51 52 58 63 66 67 73 77 85 96 103 112 136 152 157 164 174 178 186 198 224 226 232 240 248 248 256 259 272 279 290 314 317 324 374 386 390 396 411 427 451 466 487 500 520 559 572 604 613 644 688 690 757 758 798 818 842 850 851 860 902 905 907 912 921 923 923 929 933 940 956 963 1012 1028 1048 1058 1088 1091 1103 1112 1116 1129 1130 1151 1154 1161 1185 1222 1230 1261 1277 1289 1293 1295 1315 1328 1333 1338 1342 1345 1347 1350 1357 1363 1367 1381 1394 1400 1408 1418 1422 1424 1429 1433 1434 1435 1436 1441 1445 1447 1452 1455 1456 1472 1497 1569 2854 2871 2893 2909 2922 2924 2928 2929 2937 2938 2942 2946 2965 2975 2985 2995 2996 2999 3003 3006 3009 3013 3014 3018 3018 3021 3026 3030 3036 3050 3082", "to_the_nearest_spectators_Å": ["H5–H(l) 2.25", "H5–H(l) 2.52"], "structure_Å": "Ni1 0.00 0.00 3.93; C2 3.71 1.00 2.91; H3 3.89 0.95 4.00; H4 3.50 2.04 2.63; H5 4.63 0.69 2.40; C6 2.58 0.04 2.59; H7 2.87 0.12 0.90; C8 2.86 -1.39 2.95; H9 2.06 -2.05 2.57; H10 2.92 -1.52 4.04; H11 3.82 -1.71 2.51; N12 1.30 0.44 2.59; C13 0.96 1.63 1.86; H14 1.79 2.36 1.72; C15 -0.18 2.31 2.46; H16 -0.50 3.28 2.07; N17 -0.75 1.74 3.48; C18 -1.86 2.39 4.21; H19 -1.53 2.43 5.26; C20 -3.08 1.47 4.14; H21 -3.44 1.42 3.10; H22 -3.89 1.84 4.78; H23 -2.81 0.45 4.46; C24 -2.19 3.80 3.74; H25 -1.32 4.47 3.79; H26 -2.58 3.82 2.71; H27 -2.98 4.22 4.40; C28 0.00 -4.25 3.52; H29 -0.17 -4.87 2.63; H30 1.09 -4.19 3.69; H31 -0.46 -4.76 4.38; C32 -0.60 -2.86 3.28; H33 -0.21 -2.47 2.32; C34 -2.12 -2.93 3.16; H35 -2.41 -3.63 2.36; H36 -2.57 -3.27 4.11; H37 -2.54 -1.94 2.91; N38 -0.25 -1.84 4.28; C39 0.02 -2.19 5.53; H40 0.03 -3.23 5.88; C41 0.31 -1.11 6.40; H42 0.49 -1.25 7.47; N43 0.35 0.08 5.81; C44 0.67 1.28 6.58; H45 0.56 2.12 5.88; C46 2.13 1.25 7.05; H47 2.80 1.08 6.20; H48 2.29 0.44 7.78; H49 2.40 2.20 7.53; C50 -0.30 1.50 7.75; H51 -0.11 2.48 8.22; H52 -0.18 0.73 8.52; H53 -1.34 1.48 7.40; Ni(s) 3.01 0.67 -0.59; Si(s) 0.78 1.01 -0.05; H(l) 6.66 -0.24 2.74; H(l) 6.62 2.22 2.19"}}, "notes": ["In RPBE the reactant lies above the free molecule at this structure, so barriers and rates from that state mean little there."], "doubts": ["The barrier to getting through the layer from the gas has no estimate here, and may be what limits this step."], "run_times": ["a search for a fragment's layers with the learned potential PET-MAD (228 atoms): 10,190 s on 16 vCPUs (Intel Xeon).", "anneals by molecular dynamics, and relaxations with a learned potential, and not DFT (138 atoms): 122 s on one shared H100.", "relaxations with a learned potential, and not DFT (138 atoms): 2 s on one shared H100.", "rev-vdW-DF2 relaxation of a slab in our DFT code, 4 runs (138 atoms): 197 to 777 s each on 16 vCPUs (AMD EPYC, Intel Xeon).", "rev-vdW-DF2 single point on a slab in our DFT code, with a search for lower electronic states, 3 runs (138 atoms): 89 to 1,428 s each on 16 vCPUs (Intel Xeon).", "a search for a fragment's poses with the learned potential PET-MAD (173 atoms): 2,710 s on 16 vCPUs (Intel Xeon).", "a search for a step's saddles with the learned potential PET-MAD, 2 runs (173 to 191 atoms): 2,375 to 2,433 s each on 16 vCPUs (AMD EPYC, Intel Xeon).", "a search for a fragment's poses among spectators with the learned potential PET-MAD (191 atoms): 1,141 s on 16 vCPUs (Intel Xeon).", "rev-vdW-DF2 search for a saddle and its ends in our DFT code, with the learned potential PET-MAD choosing the steps (191 atoms): 5,804 s on 16 vCPUs (AMD EPYC).", "r²SCAN+rVV10 single point on a slab in our DFT code, with a search for lower electronic states (138 atoms): 282 s on 16 vCPUs (AMD EPYC).", "optB88-vdW single point on a slab in our DFT code, with a search for lower electronic states (138 atoms): 174 s on 16 vCPUs (Intel Xeon).", "RPBE single point on a slab in our DFT code, with a search for lower electronic states (138 atoms): 86 s on 16 vCPUs (AMD EPYC).", "rev-vdW-DF2 single point on a slab in our DFT code, with a search for lower electronic states (191 atoms): 339 s on 32 vCPUs (AMD EPYC).", "r²SCAN+rVV10 single point on a slab in our DFT code, with a search for lower electronic states (191 atoms): 528 s on 32 vCPUs (AMD EPYC).", "optB88-vdW single point on a slab in our DFT code, with a search for lower electronic states (191 atoms): 355 s on 32 vCPUs (AMD EPYC).", "RPBE single point on a slab in our DFT code, with a search for lower electronic states (191 atoms): 222 s on 32 vCPUs (AMD EPYC).", "rev-vdW-DF2 force constants of an adsorbate by finite differences in our DFT code, 9 runs (191 atoms): 1,902 to 6,477 s each on 16 vCPUs (AMD EPYC, Intel Xeon)."]}